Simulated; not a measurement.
{"formula": "KBN2H6", "space_group": "P2_1", "property": "spin–orbit splittings at the band edges", "method": {"name": "r²SCAN with spin–orbit coupling", "program": "dft", "known_error": "In our tests on 11 semiconductors with no atom heavier than tellurium, r²SCAN's split-off energies were typically 5% under the measured ones (in Carrier and Wei, arXiv:cond-mat/0403409), while its gaps are usually too narrow, and its spin splittings have had only one test against measurement (Sakano et al., arXiv:1205.3005)."}, "notes": ["The bands, and so the gap, were made self-consistent with spin–orbit coupling, with no atom moved.", "Coordinates of k are in the reciprocal axes of the conventional cell.", "The remaining notes are on the crystal's structure and ground state.", "The gap in r²SCAN+rVV10 is typically 20 to 30% too narrow, by our tests."], "caution": "The crystal's structure or ground state is in some doubt; see the notes after the results.", "structure": {"cell": {"a": 5.607, "b": 6.34, "c": 5.451, "beta": 109.53}, "sites": [["K", "2a", 0.23, 0, 0.1297], ["B", "2a", 0.3913, 0.5028, 0.2089], ["N", "2a", 0.0598, 0.6345, 0.3695], ["N", "2a", 0.1866, 0.446, 0.3259], ["H", "2a", 0.1036, 0.0911, 0.6015], ["H", "2a", 0.1679, 0.7065, 0.5377], ["H", "2a", 0.26, 0.3681, 0.4984], ["H", "2a", 0.2959, 0.5616, -0.0193], ["H", "2a", 0.4743, 0.8484, 0.7847], ["H", "2a", 0.4688, 0.1484, 0.6714]], "relaxed_in": "r²SCAN+rVV10", "starting_structure": "a calculated one from the Materials Cloud three-dimensional crystals database, as copied in the data set Massive Atomic Diversity"}, "values": {"r²SCAN_gap_without_the_coupling_eV": 5.06, "r²SCAN_gap_with_the_coupling_eV": 5.06, "valence_top_at": "near k = (0.22, 0, −0.28)", "conduction_bottom_at": "near k = (0.26, 0, −0.19)", "valence_spin_splitting_meV": 1, "conduction_spin_splitting_meV": 0}, "ground_state": {"method": "r²SCAN+rVV10", "program": "dft", "energy_above_hull_meV_per_atom": 211, "magnetic_order": "none"}, "notes_on_the_results": {"notes": ["Without the coupling, neither edge is a threefold level that lies clear of the other bands, so no split-off energy is given.", "Spins at the valence edge: the band's two branches lie 1.3 meV apart. The edge is a valley away from the k-points at which time reversal makes them meet, so it has no linear coefficient.", "Spins at the conduction edge: the band's two branches lie within 1 meV of each other. The edge is a valley away from the k-points at which time reversal makes them meet, so it has no linear coefficient.", "The remaining notes are on the crystal's structure and ground state.", "The crystal's relaxation moved far from the starting structure.", "The crystal's strongest bonds, judged by their lengths, formed layers before its relaxation, and now form a three-dimensional network."]}, "run_times": {"this_property": ["r²SCAN single point (20 atoms, 48 k-points): 10 s on 4 vCPUs (AMD EPYC).", "r²SCAN single point (20 atoms, 192 k-points): 7 s on 16 vCPUs (AMD EPYC).", "r²SCAN single point with band energies (20 atoms, 48 k-points, bands at 121 k-points): 10 s on 16 vCPUs (AMD EPYC).", "r²SCAN single point with band energies, 2 runs (20 atoms, 48 k-points): 11 s (bands at 26 k-points) and 13 s (bands at 35 k-points) on 4 vCPUs (AMD EPYC).", "r²SCAN+SOC single point with band energies (20 atoms, 48 k-points, with a search for the band edges over many further k-points): 15 s on 16 vCPUs (AMD EPYC).", "Together these used 11 vCPU-minutes."]}}